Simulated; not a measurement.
{"formula": "InTeBr", "space_group": "P2_1/c", "property": "refractive index and optical absorption", "method": {"name": "r²SCAN+rVV10 by independent particles, moved to HSE06's gap, without excitons, local fields, phonons or spin–orbit coupling", "program": "dft", "known_error": "In our tests on 54 crystals with direct gaps over 1.2 eV, it missed the refractive index measured below the gap by 3% on average, while Abbe numbers were about a quarter too high, and absorption near the edge was often only half the measured."}, "notes": ["Local fields would lower the index and the absorption most for light polarised perpendicular to its layers. In our tests on four layered semiconductors, that index less the one within the layers was 0.2 to 0.6 too high, so a large birefringence may be half the real one, and a small one many times too small or of the wrong sign. If p, d or f levels of Te form a band edge, spin–orbit coupling mixes them, which can shrink the spread between polarisations.", "The onsets share the error of HSE06's gap. In our tests on 150 semiconductors to which it gave 1 to 4 eV, HSE06 missed the measured gap by 0.3 eV on average, and was up to about 1 eV too narrow in ionic ones.", "Coordinates of k are in the reciprocal axes of the conventional cell.", "The remaining notes are on the crystal's structure and ground state.", "The gap in r²SCAN+rVV10 is typically 20 to 30% too narrow, by our tests.", "With spin–orbit coupling a gap in r²SCAN+rVV10 is usually too narrow, so it needn't be nearer the real one than the gap without."], "caution": "Some of these results are doubtful; see the notes after them.", "values": {"refractive_index_at_long_wavelengths": 2.46, "electronic_permittivity": 6.07, "refractive_index_at_589_nm": 2.71, "refractive_index_at_589_nm_by_polarisation": {"nearly perpendicular to the bc plane": 2.58, "at 3° from c": 2.75, "along b": 2.78}, "birefringence_at_long_wavelengths": 0.153, "birefringence_at_589_nm": 0.203, "abbe_number": null, "onset_of_direct_absorption_at_1_per_μm_eV": 2.64, "onset_above_band_gap_eV": 0.12, "onset_of_direct_absorption_at_10_per_μm_eV": 3.09, "direct_absorption_at_589_nm_per_μm": 0, "efficiency_of_an_ideal_solar_cell_0.5_μm_thick_by_direct_absorption_percent": 9.7}, "structure": {"cell": {"a": 7.361, "b": 7.608, "c": 8.395, "beta": 117.54}, "sites": [["In", "4e", 0.0223, 0.2001, 0.382], ["Te", "4e", 0.2208, 0.6294, 0.9419], ["Br", "4e", 0.3168, 0.0994, 0.0828]], "relaxed_in": "r²SCAN+rVV10", "starting_structure": "a measured one from the Crystallography Open Database"}, "ground_state": {"method": "r²SCAN+rVV10", "program": "dft", "energy_above_hull_meV_per_atom": 0, "magnetic_order": "none"}, "notes_on_the_results": {"notes": ["Every transition is moved up by 0.44 eV, which makes the least direct gap 2.52 eV, as in HSE06. That is also its band gap.", "The transition across r²SCAN+rVV10's least direct gap, at a point near k = (0, 0.04, 0), is allowed: its Kane energy 2|p|²/m is 1.43 eV, as a mean over polarisations.", "Some polarisation reaches 1 per μm at 2.53 eV, and at 2.89 eV all of them do, a spread of 0.36 eV. The first polarisation lies at 10° from a and the last at 39° from c, 88° apart.", "Up to 10 eV, the mean ε₂, smoothed, has peaks of 9.3 at 3.9 eV and 8.7 at 6.2 eV.", "The mean index rises by 0.2790 from 656 to 486 nm, for an Abbe number of 6.1, which doesn't count, since the crystal absorbs at or near those wavelengths.", "Sunlight (AM1.5G) offers 5.9 mA/cm² above the band gap of 2.52 eV, of which a film 500 nm thick on a mirror, with no reflection at its front, absorbs 4.7. With only the radiative loss of a perfect absorber with that gap, a film's efficiency would be 9.7%.", "Spin–orbit coupling, which is left out, narrows the least direct gap by 0.16 eV, and may move the onsets by as much."]}, "run_times": {"this_property": ["HSE06 single point with band energies (12 atoms, 3×3×3 k-mesh, bands at 8 k-points): 35 s on 16 vCPUs (AMD EPYC).", "r²SCAN+rVV10 single point with independent-particle optics, 2 runs (12 atoms, 40 k-points): 36 s (1 k-point for the optics, 25 empty bands) and 11 min (72 empty bands) on 4 vCPUs (AMD EPYC).", "Together these used 57 vCPU-minutes."]}}